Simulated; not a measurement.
{"formula": "InBr", "space_group": "Cmcm", "property": "relaxed structure and ground state", "method": {"name": "revPBE+D3", "program": "dft", "in_general": "The crystal is relaxed with density functional theory in a plane-wave PAW code, using revPBE+D3, with spin. That is revPBE, a GGA functional, with the D3(BJ) correction for dispersion forces. DFT starts from a learned potential's guess (PET-MAD or PET-OMat) where that lies near the starting structure, and from the starting structure too where the guess goes far. A few collinear magnetic orders are tried wherever a moment survives, and the relaxation keeps the starting symmetry unless such an order lowers it. All this is at 0 K, for perfectly ordered crystals, without zero-point energy, spin–orbit coupling or a Hubbard U."}, "structure": {"cell": {"a": 4.508, "b": 12.216, "c": 4.582}, "sites": [["In", "4c", 0, 0.1043, 0.25], ["Br", "4c", 0, 0.3516, 0.25]], "relaxed_in": "revPBE+D3", "starting_structure": "a measured one from the Crystallography Open Database", "before_relaxation": {"space_group": "Cmcm", "cell": {"a": 4.46, "b": 12.39, "c": 4.73}, "sites": [["In", "4c", 0, 0.114, 0.25], ["Br", "4c", 0, 0.34, 0.25]]}}, "values": {"volume_Å3_per_atom": 31.55, "density_g_per_cm3": 5.13, "formation_energy_eV_per_atom": -0.668, "band_gap_eV": 0.97, "least_direct_gap_eV": 1.23, "magnetic_order": "none"}, "measured": ["Measured at an unlisted temperature: a = 4.460 Å, b = 12.390 Å and c = 4.730 Å (Wyckoff, Crystal Structures, volume 1, 1963; COD 9008982). The relaxed volume is 3.5% smaller. In the measured cell, the relaxed fractional coordinates put every atom within 0.15 Å of its measured place."], "notes_on_the_results": {"notes": ["Relaxed InBr: space group Cmcm, 4 atoms in the primitive cell, 31.55 Å³ per atom, 5.13 g/cm³", "Neighbours: In has 5 Br (1 at 3.02 and 4 at 3.26 Å) and 2 In at 3.43 Å [2 more Br at 3.82 Å]. Br has 5 In (1 at 3.02 and 4 at 3.26 Å).", "The strongest bonds, judged by their lengths, began as separate groups or atoms and now form a three-dimensional network. A bond that joins them, In–In, has shortened from 3.68 to 3.43 Å.", "Formation energy: −0.668 eV per atom, from fcc In (space group Fm-3m, not its usual form) and solid Br₂ (space group Cmce).", "Magnetism: no moments survive from a start with parallel spins.", "Band gap (revPBE+D3): 0.97 eV, indirect, from a point near k = (0.54, 0, 0) to a point near k = (0, 1, 0.33). The least direct gap is 1.23 eV, at a point near k = (0, 1, 0.33). Here k is in the reciprocal axes of the conventional cell."]}, "run_times": {"this_calculation": ["revPBE+D3 single point (4 atoms, 64 k-points, spin-polarised): 3 s on 4 vCPUs (AMD EPYC).", "revPBE+D3 relaxation, 2 runs (4 atoms): 13 s (64 k-points, 8 steps) and 27 s (288 k-points, 7 steps) on 4 vCPUs (Intel Xeon).", "revPBE+D3 single point with band energies, 3 runs (4 atoms, 72 k-points): from 2 s (bands at 27 k-points) to 5 s (bands at 100 k-points) on 4 vCPUs, summing to 9 s.", "s-dftd3, D3 dispersion energies at several volumes (4 atoms): 1 s on 4 vCPUs (Intel Xeon).", "Together these used 3.5 vCPU-minutes."]}}